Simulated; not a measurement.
{"material": "amorphous Al₅₄Y₂₄Si₁₇B₅ oxide", "nominal_atomic_percent": {"Al": 20.89, "B": 1.93, "O": 61.32, "Si": 6.58, "Y": 9.28}, "how_its_cells_were_made": "The learned potential PET-MAD-S 1.6 cooled 6 melts of about 100 atoms (starting temperature 3600 to 4200 K) at 98 to 120 K/ps, with its pressure corrected to DFT's, to 45% of their starting temperature, and then to 300 K in a few ps. VASP, in r²SCAN+rVV10 without spin, then relaxed each glass's atoms and volume at 0 K. Springs kept the hot anions from pairing. So fast a quench leaves more disorder than a real glass has, and the composition may really crystallise or unmix.", "cell": "Number 1 of 6. One cell's values scatter about the glass's.", "atoms_in_the_cell": {"Al": 21, "B": 2, "O": 62, "Si": 7, "Y": 9}, "structure": {"method": "A learned potential's quench, last relaxed in r²SCAN+rVV10 by our DFT code.", "cubic_cell_side_angstrom": 10.846, "positions_angstrom": {"Al": [[0.17, 6.99, 5.08], [7.73, 2.12, 9.27], [1.0, 6.48, 2.21], [0.98, 1.2, 3.9], [4.11, 7.07, 7.74], [7.91, 3.06, 3.04], [6.91, 4.08, 7.04], [2.26, 0.53, 0.97], [8.51, 1.61, 6.18], [4.32, 3.84, 6.38], [5.42, 4.55, 3.95], [0.29, 6.71, 9.57], [2.33, 8.52, 0.3], [1.53, 4.18, 10.56], [5.73, 4.24, 9.68], [1.73, 8.45, 8.17], [8.12, 0.45, 3.79], [1.3, 5.14, 7.42], [3.03, 2.41, 8.07], [7.91, 10.18, 9.88], [7.6, 9.85, 7.04]], "B": [[3.75, 2.26, 10.37], [6.69, 7.97, 8.53]], "O": [[5.2, 5.5, 10.78], [0.72, 4.99, 9.27], [3.05, 10.05, 0.15], [6.77, 0.74, 10.0], [8.64, 10.46, 8.3], [0.12, 3.58, 0.62], [5.64, 6.08, 3.3], [3.46, 8.69, 8.16], [3.82, 1.24, 9.24], [10.57, 7.13, 3.38], [5.88, 10.14, 7.26], [2.62, 6.73, 3.53], [6.99, 8.71, 2.61], [7.43, 3.79, 9.87], [5.48, 10.35, 1.28], [7.57, 2.44, 7.45], [1.5, 8.21, 1.76], [2.75, 10.38, 5.54], [1.31, 2.38, 5.14], [7.96, 5.39, 7.21], [9.68, 7.1, 6.18], [5.4, 4.22, 7.96], [1.21, 8.42, 5.33], [6.18, 3.38, 2.86], [6.0, 3.99, 5.54], [4.61, 9.35, 3.68], [8.03, 10.81, 5.63], [4.17, 2.06, 6.62], [2.78, 4.08, 7.28], [9.09, 9.76, 0.21], [1.18, 8.29, 9.84], [1.06, 6.9, 7.81], [2.74, 3.15, 9.82], [9.27, 10.33, 2.91], [1.42, 1.81, 7.75], [5.06, 2.86, 10.46], [3.48, 1.77, 0.85], [3.79, 6.63, 6.09], [9.26, 1.7, 9.95], [9.13, 4.11, 2.31], [7.92, 1.62, 2.04], [6.73, 8.83, 9.6], [10.82, 2.16, 2.79], [3.36, 6.1, 9.0], [5.75, 7.08, 8.32], [0.89, 4.79, 2.78], [0.89, 9.83, 7.47], [1.96, 0.28, 2.71], [3.73, 4.49, 4.69], [10.09, 1.57, 6.8], [1.39, 5.73, 5.55], [7.96, 6.61, 1.0], [8.35, 2.18, 4.52], [0.81, 0.66, 0.01], [9.42, 6.67, 8.97], [0.27, 10.79, 4.9], [6.31, 0.31, 3.66], [10.75, 6.48, 0.57], [3.88, 7.6, 0.32], [2.5, 5.41, 0.58], [0.04, 4.01, 6.91], [7.73, 8.06, 7.53]], "Si": [[5.85, 9.83, 2.77], [3.69, 6.09, 10.56], [1.21, 9.96, 5.87], [0.54, 2.55, 6.54], [8.81, 6.7, 7.44], [2.89, 5.92, 4.91], [10.74, 3.7, 2.25]], "Y": [[9.8, 0.81, 1.15], [4.73, 10.15, 9.51], [10.75, 0.56, 8.83], [9.18, 8.28, 1.95], [5.96, 7.02, 1.54], [4.79, 0.2, 5.63], [2.51, 8.99, 3.55], [9.06, 5.1, 0.05], [5.81, 1.68, 1.3]]}}, "density": {"method": "The volume that VASP's r²SCAN+rVV10 gave after the learned potential's quench.", "known_error": "It was 4% from the measured density (root mean square) in 45 oxide glasses and dense films.", "g_per_cm3": 3.35}, "thermal_conductivity": {"method": "Calculated by the harmonic theory of Allen and Feldman, in r²SCAN+rVV10 without spin, by our plane-wave PAW DFT code. That relaxed the cell's atoms again at its volume, to 0.003 eV/Å, and found its force constants by perturbation theory, at 500 eV and Γ. They were interpolated to 4×4×4 wavevectors, with the long-ranged forces of the Born charges. A mode's diffusivity sums its couplings to the others by the heat flux, and we gave that sum's delta function a Gaussian's standard deviation of 1.4 meV, which is four spacings of the lower half of the modes. The modes have Bose–Einstein statistics, and the structure is frozen at every temperature. Anharmonicity, the long free paths of sound waves, any electrons' heat and a film's interfaces are left out.", "known_error": "It usually reads low, and it failed its check on films. For about 55 bulk oxide glasses at room temperature, it gave a median 0.8 of the measured value, and 0.65 to 1.1 for eight in ten. About a quarter of those were measured as diffusivities, which we multiplied by our own heat capacities. For 19 oxide and nitride films the median was 0.8 too, but that range was 0.5 to 1.6, and it predicted the changes between one laboratory's films no better than assuming none. In–Zn and In–Ga–Zn oxides read 0.45 to 0.75, and no oxide of Hf or Zr could be checked. Other temperatures are nearly unchecked, and the cold values can be much lower still, as Si₃N₄'s was at 100 K.", "at_300_k_w_per_m_k": 0.887, "along_x_y_and_z_at_300_k_w_per_m_k": [0.838, 0.866, 0.956], "by_temperature_w_per_m_k": {"100 K": 0.408, "150 K": 0.588, "200 K": 0.72, "250 K": 0.816, "300 K": 0.887, "400 K": 0.979, "500 K": 1.03, "600 K": 1.07}}, "dielectric_response": {"method": "Perturbation theory in r²SCAN+rVV10 by our DFT code, on a shifted 2×2×2 mesh, with the ions' part from the harmonic modes at Γ. One soft mode can dominate that part in a cell.", "known_error": "These weren't themselves checked against measurements. In 356 oxide cells both constants were a median 2% above those of a method in VASP, whose static constant erred by about 25% against measured oxides. That one was 1.6 to 1.8 times too high for five of nine films with much La or Zr, and only 0.4 to 0.6 of the four highest measured constants, those of Nb₂O₅, SrTa₂O₆, LaLuO₃ and a bismuth borate.", "electronic_dielectric_constant": 2.83, "static_dielectric_constant": 8.88, "mean_born_charges_e": {"Al": 2.74, "B": 2.25, "O": -1.87, "Si": 3.1, "Y": 3.56}}, "run_times": ["r²SCAN+rVV10 relaxation, perturbation theory with a field and Allen–Feldman sums in our DFT code (101 atoms): 438 s on 16 vCPUs (AMD EPYC)."]}